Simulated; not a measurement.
{"formula": "KLuFeO3", "space_group": "Cmcm", "property": "refractive index and optical absorption", "method": {"name": "r²SCAN+U by independent particles, moved to HSE06's gap, without excitons, local fields, phonons or spin–orbit coupling", "program": "dft", "known_error": "We have no test on magnets, and in our tests on 54 other crystals with direct gaps over 1.2 eV, it missed the refractive index measured below the gap by 3% on average."}, "notes": ["In a magnet one shift for all transitions is crude, and those within an ion's own shell, which colour many such crystals, are missing.", "r²SCAN puts lutetium's filled 4f level too high, so it may form the valence top here or mix into it, where a real crystal's doesn't.", "The onsets share the error of HSE06's gap. In our tests on 44 magnetic insulators of 3d metals, HSE06 missed the measured gap, mostly an edge of absorption, by 0.7 eV on average, and was usually too wide.", "The remaining notes are on the crystal's structure and ground state.", "In our tests on oxides, the gap in r²SCAN with a U missed measured ones by 0.5 eV on average, and was about as often too wide as too narrow.", "r²SCAN+U can choose the wrong magnetic order, or give one to a crystal that really has none."], "caution": "The crystal's structure or ground state is in some doubt; see the notes after the results.", "values": {"refractive_index_at_long_wavelengths": 1.85, "electronic_permittivity": 3.44, "refractive_index_at_589_nm": 1.91, "refractive_index_at_589_nm_by_polarisation": {"along a": 1.92, "along b": 1.86, "along c": 1.94}, "birefringence_at_long_wavelengths": 0.089, "birefringence_at_589_nm": 0.087, "abbe_number": null, "onset_of_direct_absorption_at_1_per_μm_eV": 3.21, "onset_above_band_gap_eV": 0.62, "onset_of_direct_absorption_at_10_per_μm_eV": 4.57, "direct_absorption_at_589_nm_per_μm": 0, "efficiency_of_an_ideal_solar_cell_0.5_μm_thick_by_direct_absorption_percent": 4.8}, "structure": {"cell": {"a": 3.466, "b": 12.9, "c": 8.857}, "sites": [["K", "4c", 0, 0.3117, 0.25], ["Lu", "4a", 0, 0, 0], ["Fe", "4c", 0, 0.5862, 0.25], ["O", "4c", 0, 0.9843, 0.25], ["O", "8f", 0, 0.3923, 0.5391]], "relaxed_in": "r²SCAN+U (U = 2.5 eV on Fe)", "starting_structure": "a calculated one from the Open Quantum Materials Database"}, "ground_state": {"method": "r²SCAN+U", "program": "dft", "energy_above_hull_meV_per_atom": 162, "magnetic_order": "antiferromagnetic"}, "notes_on_the_results": {"notes": ["Every transition is moved up by 0.59 eV, which makes the least direct gap 2.60 eV, as in HSE06. That is also its band gap, to within 0.02 eV.", "The transition across r²SCAN+U's least direct gap is weak: its Kane energy 2|p|²/m is 0.07 eV, as a mean over polarisations (0.00 along a, 0.21 along b and 0.00 along c). That is summed over the 2 transitions within about 0.03 eV of the lowest. No transition at that point up to 3.0 eV higher has a mean Kane energy of 1 eV.", "Direct absorption that is under 1 per μm, but can still matter in a thick piece, begins at the least direct gap of 2.60 eV.", "Some polarisation reaches 1 per μm at 2.77 eV, and at 3.64 eV all of them do, a spread of 0.87 eV. By axis, it is first reached at 3.26 eV along a, 2.77 eV along b and 3.64 eV along c.", "Up to 10 eV, the mean ε₂, smoothed by 0.1 eV, has a peak of 3.5 at 8.8 eV.", "The mean index rises by 0.0500 from 656 to 486 nm, for an Abbe number of 18.2, which doesn't count, since the crystal absorbs at or near those wavelengths.", "Sunlight (AM1.5G) offers 5.1 mA/cm² above the band gap of 2.59 eV, of which a film 500 nm thick on a mirror, with no reflection at its front, absorbs 2.3. With only the radiative loss of a perfect absorber with that gap, a film's efficiency would be 4.8%.", "The remaining notes are on the crystal's structure and ground state.", "The lowest calculated mixture of competing phases rests on the fitted energy of Fe, with which that metal's compounds are usually off by 0.1 eV for each of its atoms, and seldom by over 0.3. Alloys and other metal-rich compounds of Fe are left out in r²SCAN+U, and one of them might lower the mixture."]}, "run_times": {"this_property": ["HSE06 single point with band energies (24 atoms, 20 k-points, bands at 6 k-points, spin-polarised): 2.4 min on 16 vCPUs (Intel Xeon).", "r²SCAN+U single point with independent-particle optics (24 atoms, 120 k-points, 60-point k-mesh for the optics, 257 bands, k·p interpolation between the k-points, spin-polarised): 5.6 min on 16 vCPUs (Intel Xeon).", "r²SCAN+U single point with independent-particle optics (24 atoms, 120 k-points, 1 k-point for the optics, 76 empty bands, spin-polarised): 43 s on 16 vCPUs (AMD EPYC).", "Together these used 2.3 vCPU-hours."]}}